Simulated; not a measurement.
{"series": "Core levels after adsorption of thiophene on hydroxylated amorphous oxides", "what_changes": "the oxide", "about": "These values are gathered from the members' own records, and the series may have further members that aren't given here. A pair of members is compared in the methods that have both. The methods disagree on it if two put it in opposite orders, each by more than any stated margin, and it's otherwise too close to tell if one is within that margin. Signs are counted likewise. A percentage is null where the mean size is within the margin. Agreement between methods doesn't show that they're right.", "quantities": [{"quantity": "S 2p3/2 binding energy from the clean face's vacuum level, in eV", "methods_and_checks": ["Plane-wave PAW DFT in VASP 6.6.1, as the difference of total energies with and without a core hole, corrected on a surface for the hole's periodic images. Each functional takes the same structure, which r²SCAN+rVV10 in our DFT code relaxed, mostly from a learned potential's proposal. Each element's binding energies are tied to one measured line, so the functionals' agreement on their size shows little, and it's their changes between members that test them. The runs have a frozen core, and on our test molecules r²SCAN's 2p shifts of Al, Si, P and S were on average 6 to 7% larger than all-electron PySCF's, by up to 0.6 eV, and some metals' were off by as large a share or more. A small shift whose initial- and final-state parts nearly cancel can be off by a larger one. A member with unlike atoms of an element gives the sort that its note names. Unless the quantity names an element, that atom can be of another element from one member to the next, as the one that binds comes first. Outside metals each face has its own zero, its vacuum level, so a change of binding energy between faces includes that of their potentials, and spectra wouldn't show it as it stands. Members can differ in their site and coverage, and their own records have the known errors."], "members": [{"member": "amorphous Al₂O₃ with 7.2 OH per nm²", "note": "2p3/2 of S in thiophene (which has no bond to the surface), bonded to 2 C; its sort is unchecked against measurements", "r²SCAN": 169.14, "HSE06": 169.17, "PBEsol": 169.12}, {"member": "amorphous HfO₂ with 6.7 OH per nm²", "note": "2p3/2 of S in thiophene (which has no bond to the surface), bonded to 2 C; its sort is unchecked against measurements", "r²SCAN": 168.88, "HSE06": 168.92, "PBEsol": 168.83}], "agreement": {"margin": 0.1, "all methods": {"on_each_member's_sign": {"agree": 2, "disagree": 0}, "on_each_pair's_order": {"agree": 1, "disagree": 0}}, "HSE06 against r²SCAN": {"on_each_member's_sign": {"agree": 2, "disagree": 0}, "on_each_pair's_order": {"agree": 1, "disagree": 0}, "mean_difference": 0.035, "mean_absolute_difference_as_percent_of_the_mean_size": 0.0, "mean_absolute_difference_in_changes_between_members_as_percent_of_their_mean_size": 3.8}, "PBEsol against r²SCAN": {"on_each_member's_sign": {"agree": 2, "disagree": 0}, "on_each_pair's_order": {"agree": 1, "disagree": 0}, "mean_difference": -0.035, "mean_absolute_difference_as_percent_of_the_mean_size": 0.0, "mean_absolute_difference_in_changes_between_members_as_percent_of_their_mean_size": 11.5}}}, {"quantity": "shift from free thiophene's S bonded to 2 C, in eV", "methods_and_checks": ["Plane-wave PAW DFT in VASP 6.6.1, as the difference of total energies with and without a core hole, corrected on a surface for the hole's periodic images. Each functional takes the same structure, which r²SCAN+rVV10 in our DFT code relaxed, mostly from a learned potential's proposal. Each element's binding energies are tied to one measured line, so the functionals' agreement on their size shows little, and it's their changes between members that test them. The runs have a frozen core, and on our test molecules r²SCAN's 2p shifts of Al, Si, P and S were on average 6 to 7% larger than all-electron PySCF's, by up to 0.6 eV, and some metals' were off by as large a share or more. A small shift whose initial- and final-state parts nearly cancel can be off by a larger one. A member with unlike atoms of an element gives the sort that its note names. Unless the quantity names an element, that atom can be of another element from one member to the next, as the one that binds comes first. Outside metals each face has its own zero, its vacuum level, so a change of binding energy between faces includes that of their potentials, and spectra wouldn't show it as it stands. Members can differ in their site and coverage, and their own records have the known errors."], "members": [{"member": "amorphous Al₂O₃ with 7.2 OH per nm²", "note": "2p3/2 of S in thiophene (which has no bond to the surface), bonded to 2 C; counted from free thiophene's S bonded to 2 C; its sort is unchecked against measurements", "r²SCAN": -0.7, "HSE06": -0.7, "PBEsol": -0.77}, {"member": "amorphous HfO₂ with 6.7 OH per nm²", "note": "2p3/2 of S in thiophene (which has no bond to the surface), bonded to 2 C; counted from free thiophene's S bonded to 2 C; its sort is unchecked against measurements", "r²SCAN": -0.96, "HSE06": -0.94, "PBEsol": -1.06}], "agreement": {"margin": 0.1, "all methods": {"on_each_member's_sign": {"agree": 2, "disagree": 0}, "on_each_pair's_order": {"agree": 1, "disagree": 0}}, "HSE06 against r²SCAN": {"on_each_member's_sign": {"agree": 2, "disagree": 0}, "on_each_pair's_order": {"agree": 1, "disagree": 0}, "mean_difference": 0.01, "mean_absolute_difference_as_percent_of_the_mean_size": 1.2, "mean_absolute_difference_in_changes_between_members_as_percent_of_their_mean_size": 7.7}, "PBEsol against r²SCAN": {"on_each_member's_sign": {"agree": 2, "disagree": 0}, "on_each_pair's_order": {"agree": 1, "disagree": 0}, "mean_difference": -0.085, "mean_absolute_difference_as_percent_of_the_mean_size": 10.2, "mean_absolute_difference_in_changes_between_members_as_percent_of_their_mean_size": 11.5}}}, {"quantity": "C 1s binding energy from the clean face's vacuum level, in eV", "methods_and_checks": ["Plane-wave PAW DFT in VASP 6.6.1, as the difference of total energies with and without a core hole, corrected on a surface for the hole's periodic images. Each functional takes the same structure, which r²SCAN+rVV10 in our DFT code relaxed, mostly from a learned potential's proposal. Each element's binding energies are tied to one measured line, so the functionals' agreement on their size shows little, and it's their changes between members that test them. The runs have a frozen core, and on our test molecules r²SCAN's 2p shifts of Al, Si, P and S were on average 6 to 7% larger than all-electron PySCF's, by up to 0.6 eV, and some metals' were off by as large a share or more. A small shift whose initial- and final-state parts nearly cancel can be off by a larger one. A member with unlike atoms of an element gives the sort that its note names. Unless the quantity names an element, that atom can be of another element from one member to the next, as the one that binds comes first. Outside metals each face has its own zero, its vacuum level, so a change of binding energy between faces includes that of their potentials, and spectra wouldn't show it as it stands. Members can differ in their site and coverage, and their own records have the known errors."], "members": [{"member": "amorphous Al₂O₃ with 7.2 OH per nm²", "note": "1s of C in thiophene (which has no bond to the surface), bonded to H, C and S; its sort is unchecked against measurements", "r²SCAN": 289.88, "HSE06": 289.95, "PBEsol": 289.91}, {"member": "amorphous HfO₂ with 6.7 OH per nm²", "note": "1s of C in thiophene (which has no bond to the surface), bonded to H, C and S; its sort is unchecked against measurements", "r²SCAN": 289.63, "HSE06": 289.71, "PBEsol": 289.62}], "agreement": {"margin": 0.1, "all methods": {"on_each_member's_sign": {"agree": 2, "disagree": 0}, "on_each_pair's_order": {"agree": 1, "disagree": 0}}, "HSE06 against r²SCAN": {"on_each_member's_sign": {"agree": 2, "disagree": 0}, "on_each_pair's_order": {"agree": 1, "disagree": 0}, "mean_difference": 0.075, "mean_absolute_difference_as_percent_of_the_mean_size": 0.0, "mean_absolute_difference_in_changes_between_members_as_percent_of_their_mean_size": 4.0}, "PBEsol against r²SCAN": {"on_each_member's_sign": {"agree": 2, "disagree": 0}, "on_each_pair's_order": {"agree": 1, "disagree": 0}, "mean_difference": 0.01, "mean_absolute_difference_as_percent_of_the_mean_size": 0.0, "mean_absolute_difference_in_changes_between_members_as_percent_of_their_mean_size": 16.0}}}, {"quantity": "shift from free thiophene's C bonded to H, C and S, in eV", "methods_and_checks": ["Plane-wave PAW DFT in VASP 6.6.1, as the difference of total energies with and without a core hole, corrected on a surface for the hole's periodic images. Each functional takes the same structure, which r²SCAN+rVV10 in our DFT code relaxed, mostly from a learned potential's proposal. Each element's binding energies are tied to one measured line, so the functionals' agreement on their size shows little, and it's their changes between members that test them. The runs have a frozen core, and on our test molecules r²SCAN's 2p shifts of Al, Si, P and S were on average 6 to 7% larger than all-electron PySCF's, by up to 0.6 eV, and some metals' were off by as large a share or more. A small shift whose initial- and final-state parts nearly cancel can be off by a larger one. A member with unlike atoms of an element gives the sort that its note names. Unless the quantity names an element, that atom can be of another element from one member to the next, as the one that binds comes first. Outside metals each face has its own zero, its vacuum level, so a change of binding energy between faces includes that of their potentials, and spectra wouldn't show it as it stands. Members can differ in their site and coverage, and their own records have the known errors."], "members": [{"member": "amorphous Al₂O₃ with 7.2 OH per nm²", "note": "1s of C in thiophene (which has no bond to the surface), bonded to H, C and S; counted from free thiophene's C bonded to H, C and S; its sort is unchecked against measurements", "r²SCAN": -0.84, "HSE06": -0.83, "PBEsol": -0.91}, {"member": "amorphous HfO₂ with 6.7 OH per nm²", "note": "1s of C in thiophene (which has no bond to the surface), bonded to H, C and S; counted from free thiophene's C bonded to H, C and S; its sort is unchecked against measurements", "r²SCAN": -1.09, "HSE06": -1.07, "PBEsol": -1.2}], "agreement": {"margin": 0.1, "all methods": {"on_each_member's_sign": {"agree": 2, "disagree": 0}, "on_each_pair's_order": {"agree": 1, "disagree": 0}}, "HSE06 against r²SCAN": {"on_each_member's_sign": {"agree": 2, "disagree": 0}, "on_each_pair's_order": {"agree": 1, "disagree": 0}, "mean_difference": 0.015, "mean_absolute_difference_as_percent_of_the_mean_size": 1.6, "mean_absolute_difference_in_changes_between_members_as_percent_of_their_mean_size": 4.0}, "PBEsol against r²SCAN": {"on_each_member's_sign": {"agree": 2, "disagree": 0}, "on_each_pair's_order": {"agree": 1, "disagree": 0}, "mean_difference": -0.09, "mean_absolute_difference_as_percent_of_the_mean_size": 9.3, "mean_absolute_difference_in_changes_between_members_as_percent_of_their_mean_size": 16.0}}}, {"quantity": "shift from free thiophene's C bonded to H and 2 C, in eV", "methods_and_checks": ["Plane-wave PAW DFT in VASP 6.6.1, as the difference of total energies with and without a core hole, corrected on a surface for the hole's periodic images. Each functional takes the same structure, which r²SCAN+rVV10 in our DFT code relaxed, mostly from a learned potential's proposal. Each element's binding energies are tied to one measured line, so the functionals' agreement on their size shows little, and it's their changes between members that test them. The runs have a frozen core, and on our test molecules r²SCAN's 2p shifts of Al, Si, P and S were on average 6 to 7% larger than all-electron PySCF's, by up to 0.6 eV, and some metals' were off by as large a share or more. A small shift whose initial- and final-state parts nearly cancel can be off by a larger one. A member with unlike atoms of an element gives the sort that its note names. Unless the quantity names an element, that atom can be of another element from one member to the next, as the one that binds comes first. Outside metals each face has its own zero, its vacuum level, so a change of binding energy between faces includes that of their potentials, and spectra wouldn't show it as it stands. Members can differ in their site and coverage, and their own records have the known errors."], "members": [{"member": "amorphous Al₂O₃ with 7.2 OH per nm²", "note": "1s of C in thiophene (which has no bond to the surface), bonded to H and 2 C; counted from free thiophene's C bonded to H and 2 C; its sort is unchecked against measurements", "r²SCAN": -0.84, "HSE06": -0.84, "PBEsol": -0.9}, {"member": "amorphous HfO₂ with 6.7 OH per nm²", "note": "1s of C in thiophene (which has no bond to the surface), bonded to H and 2 C; counted from free thiophene's C bonded to H and 2 C; its sort is unchecked against measurements", "r²SCAN": -0.99, "HSE06": -0.97, "PBEsol": -1.09}], "agreement": {"margin": 0.1, "all methods": {"on_each_member's_sign": {"agree": 2, "disagree": 0}, "on_each_pair's_order": {"agree": 1, "disagree": 0}}, "HSE06 against r²SCAN": {"on_each_member's_sign": {"agree": 2, "disagree": 0}, "on_each_pair's_order": {"agree": 1, "disagree": 0}, "mean_difference": 0.01, "mean_absolute_difference_as_percent_of_the_mean_size": 1.1, "mean_absolute_difference_in_changes_between_members_as_percent_of_their_mean_size": 13.3}, "PBEsol against r²SCAN": {"on_each_member's_sign": {"agree": 2, "disagree": 0}, "on_each_pair's_order": {"agree": 1, "disagree": 0}, "mean_difference": -0.08, "mean_absolute_difference_as_percent_of_the_mean_size": 8.7, "mean_absolute_difference_in_changes_between_members_as_percent_of_their_mean_size": 26.7}}}]}